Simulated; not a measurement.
{"formula": "K2LiNpS4", "space_group": "P2/m", "property": "refractive index and optical absorption", "method": {"name": "r²SCAN by independent particles, moved to HSE06's gap, without excitons, local fields, phonons or spin–orbit coupling", "program": "dft", "known_error": "We have no test on magnets, and in our tests on 54 other crystals with direct gaps over 1.2 eV, it missed the refractive index measured below the gap by 3% on average."}, "notes": ["In a magnet one shift for all transitions is crude, and those within an ion's own shell, which colour many such crystals, are missing. With Np, spin–orbit coupling could lower the edge by anything from almost nothing to about 1.2 eV, and no value from this spectrum is corrected for that. If p, d or f levels of Np form a band edge, spin–orbit coupling mixes them, which can brighten a weak or forbidden transition, though not one that parity forbids, and can shrink the spread between polarisations. r²SCAN misplaces the f levels of Np, so the transitions from or to them are unreliable.", "Spin–orbit coupling, which is left out, splits a partly filled f shell, and may change the gap and this spectrum markedly.", "The onsets share the error of HSE06's gap. We have no test on such magnets, and in our tests on four magnetic dioxides of actinides HSE06 missed the measured gap by 0.3 eV on average.", "The remaining notes are on the crystal's structure and ground state.", "A partly filled 5f shell has several states in r²SCAN, and a calculation can end in one that is up to 0.1 eV per atom above the lowest, with another gap and another ranking of the magnetic orders.", "The ground state's moments on neptunium are the spins alone, without the orbital moments that spin–orbit coupling brings. The real moments on neptunium, and their order, may be quite different, or they may vanish.", "r²SCAN puts the filled 5f levels of neptunium too high and the empty ones too low, so the real gap may be much wider than r²SCAN's.", "With spin–orbit coupling a gap in r²SCAN is usually too narrow, so it needn't be nearer the real one than the gap without.", "r²SCAN can choose the wrong magnetic order, or give one to a crystal that really has none."], "structure": {"cell": {"a": 6.688, "b": 4.083, "c": 7.577, "beta": 107.24}, "sites": [["K", "1a", 0, 0, 0], ["K", "1e", 0.5, 0.5, 0], ["Li", "1f", 0, 0.5, 0.5], ["Np", "1g", 0.5, 0, 0.5], ["S", "2m", 0.2572, 0, 0.6963], ["S", "2n", 0.2721, 0.5, 0.302]], "relaxed_in": "r²SCAN", "starting_structure": "a calculated one from the Alexandria database"}, "values": {"refractive_index_at_long_wavelengths": 2.34, "electronic_permittivity": 5.46, "refractive_index_at_589_nm": 3.34, "refractive_index_at_589_nm_by_polarisation": {"at 52° from c": 2.32, "at 35° from a": 3.15, "along b": 4.27}, "birefringence_at_long_wavelengths": 0.39, "birefringence_at_589_nm": 1.943, "abbe_number": null, "onset_of_direct_absorption_at_1_per_μm_eV": 1.9, "onset_above_band_gap_eV": 0.21, "onset_of_direct_absorption_at_10_per_μm_eV": 2.13, "direct_absorption_at_589_nm_per_μm": 2.6, "efficiency_of_an_ideal_solar_cell_0.5_μm_thick_by_direct_absorption_percent": 21.4}, "ground_state": {"method": "r²SCAN", "program": "dft", "energy_above_hull_meV_per_atom": 82, "magnetic_order": "antiferromagnetic"}, "notes_on_the_results": {"notes": ["Every transition is moved up by 0.85 eV, which makes the least direct gap 1.72 eV, as in HSE06. The band gap in HSE06 is 1.69 eV, and without phonons nothing is absorbed between the two.", "The transition across r²SCAN's least direct gap is forbidden or nearly so: its Kane energy 2|p|²/m is under 0.01 eV. No transition at that point up to 3.0 eV higher has a mean Kane energy of 1 eV.", "Some polarisation reaches 1 per μm at 1.89 eV, and at 2.23 eV all of them do, a spread of 0.35 eV. The first polarisation lies along b and the last at 40° from a, 90° apart. In between, the strongest absorption falls back to 1.6 per μm, at 2.08 eV.", "Up to 9 eV, the mean ε₂, smoothed by 0.1 eV, has peaks of 4.0 at 2.2 eV, 4.8 at 4.3 eV, 3.7 at 6.1 eV and 4.4 at 7.9 eV.", "Light of 589 nm lies above the direct gap, so the index there is the real part of a complex one, which we haven't tested and which can change fast with the wavelength. The mean index doesn't rise from 656 nm to 486, where it is 2.76 and 2.19, so it has no Abbe number.", "Sunlight (AM1.5G) offers 22.6 mA/cm² above the band gap of 1.69 eV, of which a film 500 nm thick on a mirror, with no reflection at its front, absorbs 16.8. With only the radiative loss of a perfect absorber with that gap, a film's efficiency would be 21.4%."]}, "run_times": {"this_property": ["HSE06 single point with band energies, 2 runs (16 atoms, 18 k-points, bands at 8 k-points, spin-polarised): 13 min to 1.7 h each on 16 vCPUs (Intel Xeon).", "PBEsol+U single point, 2 runs (16 atoms, 8 k-points, spin-polarised): 18 s to 1.9 min each on 4 vCPUs (Intel Xeon).", "PBEsol+U search for the lowest filling of the orbitals (16 atoms, 8 k-points, spin-polarised, light settings): 6.2 min on 4 vCPUs (Intel Xeon).", "r²SCAN single point with independent-particle optics, 2 runs (16 atoms, 120 k-points, spin-polarised): 80 s (1 k-point for the optics, 48 empty bands) and 17 min (97 empty bands, k·p interpolation between the k-points) on 16 vCPUs (Intel Xeon).", "Together these used 36 vCPU-hours."]}}